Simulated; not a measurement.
{"formula": "CsTlAg2I4", "space_group": "I222", "property": "relaxed structure and formation energy", "method": {"name": "r²SCAN+rVV10", "program": "our DFT code"}, "notes": ["A learned potential took the relaxation's first steps, and DFT finished it. No distortion of lower symmetry was looked for, except any that an order of spins or orbitals brings, so the crystal may be unstable against one.", "The values with spin–orbit coupling rest on a further run, with no atom moved. All the others leave it out. In our tests on six compounds, our DFT code and VASP differed by 0.01 eV per atom on average in the coupling's effect on the formation energy.", "The hull is built from a list of measured and predicted phases of these elements, in the same method. Most of those were relaxed by a learned potential and then loosely by DFT, which in a few left the potential's cell as it was.", "In our tests the cohesive energies of 22 transition metals missed by 0.4 eV per atom on average, and a compound carries its elements' errors in proportion.", "Without spin–orbit coupling, which lowers free atoms of Tl, Pb, Bi and Po, the cohesive energy is too high.", "The formation energy is relative to bcc Cs, hcp Tl, fcc Ag and solid I₂.", "Our list of phases has no other structure of this formula, so none was compared.", "r²SCAN+rVV10 puts Cu's and Ag's filled d levels too high, so such a compound's gap is typically 1 to 2 eV too narrow, and can close."], "structure": {"cell": {"a": 8.441, "b": 8.79, "c": 8.699}, "sites": [["Cs", "2a", 0, 0, 0], ["Tl", "2c", 0, 0, 0.5], ["Ag", "4j", 0, 0.5, 0.1689], ["I", "8k", 0.2266, 0.2955, 0.7852]], "relaxed_in": "r²SCAN+rVV10", "before_relaxation": {"source": "a calculated one from the Alexandria database", "space_group": "I222", "cell": {"a": 8.52, "b": 9.197, "c": 9.435}, "sites": [["Cs", "2a", 0, 0, 0], ["Tl", "2c", 0, 0, 0.5], ["Ag", "4j", 0, 0.5, 0.1632], ["I", "8k", 0.2291, 0.3064, 0.8009]]}}, "values": {"formation_energy_eV_per_atom": -0.703, "energy_above_hull_meV_per_atom": 75, "cohesive_energy_eV_per_atom": 2.61, "band_gap_eV": 2.55, "gap_is_direct": false, "least_direct_gap_eV": 2.9, "density_g_per_cm3": 5.46, "volume_Å3_per_atom": 40.34, "magnetic_order": "none", "formation_energy_with_spin_orbit_eV_per_atom": -0.671, "band_gap_with_spin_orbit_eV": 2.46, "least_direct_gap_with_spin_orbit_eV": 2.54, "dimensions_of_bonding": 3, "is_polar": false, "nearest_neighbours_Å": {"Ag–I": 2.65, "Tl–I": 3.47, "Cs–I": 3.73}, "neighbours": {"Cs": "8 I (4 at 3.73 and 4 at 3.84 Å)", "Tl": "8 I (4 at 3.47 and 4 at 4.07 Å)", "Ag": "4 I (2 at 2.65 and 2 at 3.62 Å) and 1 Ag at 2.94 Å [AgI₄, all to one side, with angles of 86, 89, 148 and 163°; 2 more I at 4.25 Å]", "I": "2 Ag at 2.65 and 3.62 Å, 2 Tl at 3.47 and 4.07 Å and 2 Cs at 3.73 and 3.84 Å"}, "lowest_mixture_of_other_formulas": [{"formula": "CsAg2I3", "space_group": "Pnma", "share_of_atoms": 0.5, "formation_energy_eV_per_atom": -0.788, "structure_is_from": "the Materials Project"}, {"formula": "Tl2AgI3", "space_group": "R-3", "share_of_atoms": 0.375, "formation_energy_eV_per_atom": -0.59, "structure_is_from": "the Materials Project"}, {"formula": "Cs2AgI3", "space_group": "Pnma", "share_of_atoms": 0.125, "formation_energy_eV_per_atom": -1.296, "structure_is_from": "the Materials Project"}], "energy_above_that_mixture_meV_per_atom": 75}, "notes_on_the_results": {"notes": ["Through its 8 I, Tl shares edges with 8 Ag, and corners with 8 Tl. Through its 4 I, Ag shares edges with 4 Tl, and corners with 4 Ag (Ag–I–Ag 171°). That count leaves out Cs.", "No moments survive from a start with parallel spins.", "The band gap is indirect, from the zone-boundary point k = (0, 1, 0) to Γ. The least direct gap lies at Γ. Here k is in the reciprocal axes of the conventional cell."], "on_the_method": {"known_error": "On compounds with a large volume per atom in our tests, it missed measured formation enthalpies by 0.06 eV per atom and volumes by 1.7% on average. Its competing phases and elements may have used any of our builds. Put on one zero, their energies agreed within 0.13 meV per atom in nine of ten, but about one magnetic run in fifty ended in another state."}}, "run_times": {"relaxation_and_ground_state": ["The learned potential PET-MAD, first guess at the structure, which DFT may not use (8 atoms): 13 s on 4 vCPUs (AMD EPYC).", "Our DFT code, r²SCAN+rVV10 single point, 2 runs (8 atoms, 3×3×3 k-mesh): 14 s and 24 s (spin-polarised) on 4 vCPUs (Intel Xeon).", "Our DFT code, r²SCAN+rVV10 relaxation (8 atoms, 3×3×3 k-mesh, 7 steps): 26 s on 4 vCPUs (Intel Xeon).", "Our DFT code, r²SCAN+rVV10 relaxation (8 atoms, 108 k-points, 5 steps): 24 s on 16 vCPUs (Intel Xeon).", "Our DFT code, r²SCAN+rVV10 single point with band energies, 2 runs (8 atoms, 3×3×3 k-mesh): 16 s (bands at 8 k-points) and 45 s (bands at 54 k-points) on 4 vCPUs (Intel Xeon).", "Our DFT code, r²SCAN+rVV10+SOC single point with band energies (8 atoms, 3×3×3 k-mesh, bands at 11 k-points): 24 s on 16 vCPUs (Intel Xeon).", "Together these used 22 vCPU-minutes."]}}